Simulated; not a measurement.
{"formula": "Sr2GaUO6", "space_group": "P2_1/c", "property": "band gap", "method": {"name": "HSE06, without phonons or spin–orbit coupling", "program": "dft", "known_error": "We have no test on such magnets, and in our tests on four magnetic dioxides of actinides HSE06 missed the measured gap by 0.3 eV on average."}, "notes": ["Spin–orbit coupling, which is left out, splits a partly filled f shell, and may change this gap markedly.", "Coordinates of k are in the reciprocal axes of the conventional cell.", "The remaining notes are on the crystal's structure and ground state.", "The ground state's moments on uranium are the spins alone, without the orbital moments that spin–orbit coupling brings. The real moments on uranium, and their order, may be quite different, or they may vanish.", "r²SCAN+U can choose the wrong magnetic order, or give one to a crystal that really has none."], "values": {"band_gap_eV": 4.02, "gap_type": "direct", "valence_top_at": "zone-boundary point k = (0, 0.5, 0.5)", "conduction_bottom_at": "zone-boundary point k = (0, 0.5, 0.5)", "least_direct_gap_eV": 4.02, "band_gap_with_spin_orbit_eV": null, "sizes_of_the_largest_moments_within_atomic_spheres_μB": {"U": 0.87}}, "structure": {"cell": {"a": 5.77, "b": 5.77, "c": 9.958, "beta": 125.14}, "sites": [["Sr", "4e", 0.2427, 0.0245, 0.7486], ["Ga", "2a", 0, 0, 0], ["U", "2d", 0.5, 0, 0.5], ["O", "4e", 0.1774, 0.2287, 0.4659], ["O", "4e", 0.2353, 0.7129, 0.4654], ["O", "4e", 0.3067, 0.0118, 0.2413]], "relaxed_in": "r²SCAN+U (U = 1 eV on uranium)", "starting_structure": "a calculated one from the Alexandria database"}, "ground_state": {"method": "r²SCAN+U", "program": "dft", "energy_above_hull_meV_per_atom": 9, "band_gap_eV": 2.71, "band_gap_with_spin_orbit_eV": 2.49, "magnetic_order": "antiferromagnetic"}, "notes_on_the_results": {"notes": ["The valence bands are as high at the zone-boundary point k = (0, 0.5, 0), to within 0.01 eV.", "HSE06 with spin–orbit coupling isn't set up here for magnets. The change that the coupling makes in r²SCAN+U would leave a gap of 3.80 eV, but what it does to this partly filled shell there needn't hold in HSE06."]}, "run_times": {"this_property": ["HSE06 single point with band energies, 2 runs (20 atoms, 36 k-points, bands at 6 k-points, spin-polarised): 7.9 to 11 min each on 16 vCPUs (Intel Xeon).", "PBEsol+U single point, 2 runs (20 atoms, 8 k-points, spin-polarised): 21 to 23 s each on 4 vCPUs (Intel Xeon).", "PBEsol+U search for the lowest filling of the orbitals (20 atoms, 8 k-points, spin-polarised, light settings): 17 s on 4 vCPUs (Intel Xeon).", "Together these used 5.2 vCPU-hours."]}}